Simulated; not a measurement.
{"formula": "Cs2Te2", "space_group": "Pbam", "property": "point defect", "of": {"defect": "Te vacancy"}, "method": {"name": "DD-RSH-CAM supercell at one k-point, with the atoms held where r²SCAN+rVV10 left them after a search in PBEsol, and corrected for its size", "program": "VASP 6.6.1, with our DFT code for the band gap and the permittivities, and pydefect 0.10.1 for the correction", "known_error": "Seven anion vacancies' levels were 0.2 eV from measured ones on average."}, "notes": ["Charges from +2 to −2 were calculated, in a supercell of 48 atoms whose images lie 12.1 Å apart. There, at one mean-value k-point, away from Γ, VASP relaxed eight defect structures with PBEsol, and then, with r²SCAN+rVV10, the best at each charge that the defect held. A relaxation stops, often at its first step in the second functional, once it is predicted to gain under 4 meV more in the first or 8 meV in the second, and that gain is counted. One that runs out of steps may have up to 50 meV left. The size correction (after Kumagai and Oba) uses a static permittivity of 6.8 to 9.4 by axis.", "The remaining notes are on the crystal's structure and ground state.", "The gap in r²SCAN+rVV10 is typically 20 to 30% too narrow, by our tests."], "caution": "Some of these results are doubtful; see the notes after them.", "values": {"host_band_gap_eV": 2.42, "stable_charges": [0, -1, -2], "transition_levels": [{"charges": "0/-1", "above_valence_band_eV": 1.83, "below_conduction_band_eV": 0.59}, {"charges": "-1/-2", "above_valence_band_eV": 2.01, "below_conduction_band_eV": 0.41}]}, "structure": {"cell": {"a": 6.075, "b": 11.538, "c": 4.993}, "sites": [["Cs", "4g", 0.1645, 0.1379, 0], ["Te", "4h", 0.1374, 0.4024, 0.5]], "relaxed_in": "r²SCAN+rVV10", "starting_structure": "a calculated one from the Materials Project"}, "ground_state": {"method": "r²SCAN+rVV10", "program": "our DFT code", "energy_above_hull_meV_per_atom": 0, "magnetic_order": "none"}, "notes_on_the_results": {"notes": ["VASP then ran DD-RSH-CAM on three of the defect's structures and on the perfect cell, with the atoms held. Those are the states that were stable in r²SCAN or might become so, and the hybrid hasn't tested any other charge. The valence-band top is the perfect cell's highest level, moved by r²SCAN's step from its k-point to the true top, and the gap of 2.4 eV is DD-RSH-CAM's by our DFT code. These values leave out spin–orbit coupling, which narrows the ground state's gap by 0.06 eV. DD-RSH-CAM's share of exact exchange falls from 100% at short range to 20% at long range, which is the inverse of the crystal's electronic permittivity, and is half way between at 0.4 Å.", "As the Fermi level rises through the gap, the defect's charge goes from 0 to −1, then −2. (0/−1) lies 1.83 eV above the valence-band top and 0.59 eV below the conduction-band bottom. (−1/−2) lies 2.01 eV above the valence-band top and 0.41 eV below the conduction-band bottom. No positive state was found to be stable in the gap.", "Counting from the valence-band top, the study from r²SCAN+rVV10's energies, in HSE06's gap of 1.8 eV, has (0/−1) at 1.41 eV; (−1/−2) at 1.75 eV. That puts (0/−1) 0.42 eV and (−1/−2) 0.08 eV below HSE06's conduction-band bottom.", "At a charge of 0, its nearest Te (at first 2.80 Å away) moves about 0.05 Å inwards. At a charge of −1, with one unpaired electron and 92% of the atoms' spin on two Te, its nearest Te (at first 2.80 Å away) moves by under 0.05 Å on average. At a charge of −2, its nearest Te (at first 2.80 Å away) moves about 0.2 Å outwards.", "The charge −1 is stable by only 0.09 eV, which is within this method's error, so it may not be stable at all. In the study in r²SCAN, the last electron at a charge of −1 and −2 is bound hardly more deeply, if at all, than one that traps itself in the perfect crystal, which gains 0.54 eV with its self-interaction avoided. So it may belong or pass to the host, and those charges may not be stable.", "The remaining notes are on the crystal's structure and ground state.", "Only estimates put some other structures of this formula higher, so one may still be lower. They rest on stored DFT results in our DFT code's r²SCAN and VASP's r²SCAN, shifted by a fit to the scale of our DFT code's r²SCAN+rVV10. Only the shift depends on structures that a learned potential relaxed."]}, "run_times": {"this_property": ["Our DFT code, r²SCAN DFPT permittivity and Born charges with their ground state (8 atoms, 64 k-points, further k-points of its own for the field's response): 33 s on 16 vCPUs (AMD EPYC).", "Our DFT code, RPA@r²SCAN dielectric matrix at one q-point with its ground state (8 atoms, 2 k-points, 1,460 empty bands, 150 eV screening cutoff): 77 s on 16 vCPUs (Intel Xeon).", "Our DFT code, DD-RSH-CAM single point (8 atoms, 64 k-points): 45 s on 32 vCPUs (AMD EPYC).", "Our DFT code, DD-RSH-CAM's screened stand-in single point with band energies (8 atoms, 64 k-points, bands at 3 k-points): 64 s on 32 vCPUs (AMD EPYC).", "Our DFT code, r²SCAN single point, 2 runs (8 atoms): 5 s (24 k-points) and 7 s (120 k-points) on 4 vCPUs (AMD EPYC 9R45).", "Our DFT code, r²SCAN single point with band energies, 4 runs (8 atoms): from 5 s (24 k-points, bands at 17 k-points) to 22 s (24 k-points, bands at 71 k-points) on 4 vCPUs, summing to 65 s.", "Our DFT code, HSE06 single point with band energies (8 atoms, 64 k-points, bands at 3 k-points): 1.8 min on 32 vCPUs (AMD EPYC).", "Our DFT code, r²SCAN DFPT Γ-point phonons, permittivity and Born charges with their ground state (8 atoms, 64 k-points, further k-points of its own for the field's response): 3.8 min on 4 vCPUs (Intel Xeon 6975P-C).", "pydefect, finite-size charge corrections, 11 runs: 1 to 3 s each on 4 vCPUs (AMD EPYC), summing to 25 s.", "Its runs, timed or not, include those on the perfect crystal, and the semilocal search for the defect's structures."]}}